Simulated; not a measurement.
{"formula": "Y6BiSe4", "space_group": "Cmcm", "property": "plasma frequency and Fermi velocity", "method": {"name": "r²SCAN+rVV10", "program": "The DFT code and BoltzTraP2 26.3.1", "known_error": "In our tests on 28 metals, its plasma frequencies missed the measured ones by 13% in the median and were mostly too high, most of all in the magnets Fe and FeSn, at 1.7 and 2.6 times the measured."}, "notes": ["BoltzTraP2 interpolated the bands from 1284 irreducible k-points. The sums over the Fermi surface are at 300 K, without spin–orbit coupling. The plasma frequency is Drude's, unscreened. All electrons are taken to have one mean free path λ, which isn't calculated. Correlations that make electrons heavier are left out."], "values": {"plasma_frequency_eV": 2.19, "rms_fermi_velocity_1e5_m_per_s": 2.98, "resistivity_times_mean_free_path_1e-16_ohm_m2": 32.9, "lowest_plasma_frequency_eV": 1.92, "highest_plasma_frequency_eV": 2.34, "resistivity_times_mean_free_path_along_best_axis_1e-16_ohm_m2": 29.4, "resistivity_times_mean_free_path_along_worst_axis_1e-16_ohm_m2": 38.0}, "structure": {"cell": {"a": 4.088, "b": 13.253, "c": 20.723}, "sites": [["Y", "4a", 0, 0, 0], ["Y", "4c", 0, 0.1531, 0.25], ["Y", "8f", 0, 0.2681, 0.5951], ["Y", "8f", 0, 0.451, 0.1621], ["Bi", "4c", 0, 0.829, 0.25], ["Se", "8f", 0, 0.0877, 0.1226], ["Se", "8f", 0, 0.358, 0.0363]], "relaxed_in": "r²SCAN+rVV10", "starting_structure": "a calculated one from the Alexandria database"}, "ground_state": {"method": "r²SCAN+rVV10", "program": "dft", "energy_above_hull_meV_per_atom": 4, "magnetic_order": "none"}, "notes_on_the_results": {"notes": ["The plasma frequency is 2.34 eV along b, 2.28 along a and 1.92 along c, with a root mean square of 2.19. On their own k-mesh, these sums have 0.53 states per eV and atom at the Fermi level.", "The resistivity times λ is 29.4 × 10⁻¹⁶ Ω m² along a, 32.5 along b and 38.0 along c, with a harmonic mean of 32.9."]}, "run_times": {"this_property": ["r²SCAN+rVV10 single point with band energies, 10 runs (22 atoms, 80 k-points): from 31 s (bands at 44 k-points) to 3.7 min (bands at 320 k-points) on 16 vCPUs, summing to 22 min.", "BoltzTraP2, band interpolation and Boltzmann transport, 5 runs (22 atoms, 10 bands): from 4 s (44 irreducible k-points) to 13 s (1,284 irreducible k-points) on 4 vCPUs (AMD EPYC), summing to 30 s.", "Together these used 6.0 vCPU-hours."]}}